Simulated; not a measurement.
{"formula": "MnCo2Al3", "space_group": "P4/mmm", "property": "magnetocrystalline anisotropy and orbital moments", "method": {"name": "r²SCAN with spin–orbit coupling, in the projected form, by second variation, summed by tetrahedra", "program": "dft", "known_error": "On 20 ferromagnetic metals in our tests, given their measured structures and orders, it had the measured easy direction for 16 and the anisotropy constant within a factor of two for 10, but another order can reverse its sign. r²SCAN has no unique form for spins that can tilt. On 60 random magnets with small cells, in the DFT code but with smearing, older PAW data and coarser k-meshes, the spin–orbit part in its multicollinear form, which we trust less, differed from the projected form's by a median of 21%, and had the other sign for 6. In the projected form, second variation came within 10% of self-consistent runs for 56 of the 58 of those that had both."}, "notes": ["In the calculated order, spins are opposed in all of the Co–Co pairs at 2.82 Å and in none at 2.87 Å. The real crystal's pattern can be another.", "The anisotropy is for 0 K, and includes the dipolar energy. We haven't tested the orbital moments against measurements.", "The remaining notes are on the crystal's structure and ground state.", "r²SCAN puts the magnetic metals Cr, Fe and Co too low in energy beside many of their compounds, so one that has been made can seem unstable, most of all where that element is among its competing phases.", "r²SCAN can give a metal moments that are too large, or that the real one lacks, and can choose the wrong order."], "values": {"anisotropy_constant_MJ_per_m3": -0.0075, "anisotropy_energy_meV_per_magnetic_atom": -0.0011, "easy_plane_at_right_angles_to": "c", "direction_is_clear_of_the_k_point_error": false, "orbital_moments_μB": {"spins along c": {"Mn": 0.025, "Co": 0.019}, "spins along a": {"Mn": 0.015, "Co": 0.026}}}, "structure": {"cell": {"a": 2.865, "c": 8.795}, "sites": [["Mn", "1a", 0, 0, 0], ["Co", "2g", 0, 0, 0.3399], ["Al", "1d", 0.5, 0.5, 0.5], ["Al", "2h", 0.5, 0.5, 0.1857]], "relaxed_in": "r²SCAN", "starting_structure": "a calculated one from the Alexandria database"}, "ground_state": {"method": "r²SCAN", "program": "dft", "energy_above_hull_meV_per_atom": 15, "magnetic_order": "antiferromagnetic"}, "notes_on_the_results": {"notes": ["Spin–orbit coupling is added to the collinear state by second variation. In r²SCAN the spin moments within atomic spheres are Mn ±2.80, Co ±0.71 μB. The magnetic atoms are taken to be those of Mn and Co.", "The spins come out lying in the plane at right angles to c. Along c they cost 0.0011 meV per magnetic atom more, so K = −0.0075 MJ/m³, to within about 0.0069 from the k-points and how they are summed. K is too near its error, so which direction is easier isn't settled.", "In meV per magnetic atom, the energy along a less that along c is made of +0.042 from spin–orbit coupling in second variation with smearing, −0.002 from removing the smearing and −0.042 from the dipolar fields between the atoms (without a sample's shape). Half the change in each element's spin–orbit energy is Mn +0.059, Co −0.018, Al +0.001. That splits what two elements cause together equally between them, and would add up to the first part if second order were exact.", "Orbital moments are means over a site's atoms, projected on orthogonalised (Löwdin) atomic orbitals, in second variation, and positive where parallel to the atom's spin.", "The dipolar part is summed over the spin density of the run without spin–orbit coupling. It leaves out each atom's field on itself, taking an atom to be all the points that lie nearest to it. With touching spheres as the atoms, it would be −0.041 meV per magnetic atom, in place of −0.042.", "In its projected form, r²SCAN sees the spin density only along the direction that is being tested, so a tilt of the spins away from that direction has no exchange field.", "The finest k-mesh has 4,056 points. The directions' energies are summed on it by tetrahedra, which have no smearing but converge more slowly with the k-mesh. The density, the spin and orbital moments and the elements' shares have a Gaussian smearing of 0.1 eV. The PAW data and the cutoff, of 561 eV, are the defaults of the DFT code."]}, "run_times": {"this_property": ["r²SCAN single point (12 atoms, 507 k-points, spin-polarised): 15 s on 4 vCPUs (Intel Xeon).", "NumPy and SciPy, dipolar sum over the spin density: 4 s on 4 vCPUs (Intel Xeon).", "r²SCAN single point with force-theorem magnetic anisotropy, continued from the converged state (12 atoms, 507 k-points, 4,056-point k-mesh for the non-self-consistent bands, spin-polarised): 3.7 min on 4 vCPUs (Intel Xeon).", "Together these used 16 vCPU-minutes."]}}